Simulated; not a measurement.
{"formula": "La2MgMnO6", "space_group": "R-3", "property": "quasiparticle band gap", "method": {"name": "G₀W₀ from r²SCAN, without phonons or spin–orbit coupling, but for the values that name the coupling", "program": "VASP 6.6.1", "known_error": "In our tests on 16 magnetic insulators of 3d metals, G₀W₀ from r²SCAN missed the measured gap, mostly an optical one, by 0.35 eV on average and by 1.1 at worst, and was usually too narrow."}, "notes": ["The d orbitals of Mn are filled as in the ground state, but neither r²SCAN nor G₀W₀ has a U.", "Whether the gap is direct is judged in the zone of the magnetic cell, which is twice as large as the crystal's primitive cell and folds its bands.", "Excitations within a partly filled d shell can absorb light far below this gap.", "VASP gives the quasiparticle levels, in the ground state's magnetic order, and our own scripts extrapolate them in k-points and basis and interpolate them between k-points.", "The remaining notes are on the crystal's structure and ground state.", "r²SCAN+U can choose the wrong magnetic order, or give one to a crystal that really has none."], "caution": "Some of these results are doubtful; see the notes after them.", "structure": {"cell": {"a": 5.517, "c": 13.282}, "sites": [["La", "6c", 0, 0, 0.2505], ["Mg", "3a", 0, 0, 0], ["Mn", "3b", 0, 0, 0.5], ["O", "18f", 0.0138, 0.4483, 0.2479]], "relaxed_in": "r²SCAN+U (U = 1.7 eV on Mn)", "starting_structure": "a calculated one from the Materials Project"}, "values": {"band_gap_eV": 4.34, "gap_type": "indirect, but nearly direct", "least_direct_gap_eV": 4.39, "numerical_error_eV": 0.18, "band_gap_with_spin_orbit_eV": 4.33, "band_gap_in_r²SCAN_eV": 2.95, "quasiparticle_weight_at_valence_top": 0.73, "quasiparticle_weight_at_conduction_bottom": 0.72}, "ground_state": {"method": "r²SCAN+U", "program": "our DFT code", "energy_above_hull_meV_per_atom": 0, "band_gap_eV": 2.94, "magnetic_order": "antiferromagnetic"}, "notes_on_the_results": {"notes": ["Other k-points, in another valley or along a flat band, lie so near an edge in energy that whether the gap is direct is too close to tell.", "In r²SCAN+U the valence-band top lies elsewhere.", "By their charge within the atoms' spheres, the states at the top are 53% O p and 29% Mn d, and those at the bottom 66% Mn d and 16% O p. In these runs r²SCAN's own gap is 2.95 eV, and these two states lie 3.05 eV apart in it. The electrons' permittivity ε∞, in the RPA on r²SCAN's orbitals, is 5.0 on the finest mesh. The quasiparticles' weights Z are 0.73 at the top and 0.72 at the bottom.", "Convergence: meshes of 4 and 8 k-points, with the screening and the empty bands cut off at 100 eV, put the two edge states 4.55 eV apart. Extrapolating the mesh changes that by 0.00 eV, and extrapolating the basis by −0.21 eV. These steps are numerical, and only their sum is G₀W₀'s gap. The basis's effect was found on a coarse mesh, in the chemical cell with parallel spins, with cutoffs of up to 400 eV, and carried to these states by a fit on their orbitals. The gap's numerical error is about ±0.18 eV, mostly from the basis.", "With spin–orbit coupling and the spins along c, the gap is 4.33 eV. The shifts are those of like states in PBEsol+U, at the edges' k-points and others near them in energy. They are found in a fixed potential, so any reordering of the d orbitals is left out. Self-consistent r²SCAN+U was tried first, but didn't finish, or didn't reach this state or find its like levels."]}, "run_times": {"this_property": ["Our DFT code, r²SCAN+U single point with band energies (20 atoms, 200 k-points, bands at 1 k-point, spin-polarised): 19 s on 16 vCPUs (AMD EPYC)."]}}